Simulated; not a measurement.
{"formula": "NpP2S6", "space_group": "P4_2/m", "property": "altermagnetism and spin splitting", "method": {"name": "r²SCAN+rVV10", "program": "dft", "known_error": "Its classing of a given order agreed with a second analysis for all 137 antiferromagnets in our tests, so it is as sure as the calculated order and structure."}, "notes": ["These values belong to the calculated collinear order, which may well not be the real one, and another order would have others.", "The values leave out spin–orbit coupling.", "The remaining notes are on the crystal's structure and ground state.", "A partly filled 5f shell has several states in r²SCAN, and a calculation can end in one that is up to 0.1 eV per atom above the lowest, with another gap and another ranking of the magnetic orders.", "The moments on neptunium are the spins alone, without the orbital moment, which opposes the spin and is usually as large or larger. The real moments on neptunium, and their order, may be quite different, or they may vanish.", "r²SCAN puts the filled 5f levels of neptunium too high and the empty ones too low, so the real gap may be much wider than r²SCAN's.", "r²SCAN+rVV10 can choose the wrong magnetic order, or give one to a crystal that really has none."], "caution": "The crystal's structure or ground state is in some doubt; see the notes after the results.", "structure": {"cell": {"a": 6.828, "c": 9.735}, "sites": [["Np", "2e", 0, 0, 0.25], ["P", "4j", 0.0606, 0.3472, 0], ["S", "4j", 0.1812, 0.8282, 0], ["S", "8k", 0.2188, 0.3184, 0.1731]], "relaxed_in": "r²SCAN+rVV10", "starting_structure": "a guess, made by putting other elements into another crystal's structure, and relaxing or resizing it with learned potentials"}, "values": {"is_altermagnet": false, "largest_spin_moment_within_a_sphere_μB": 2.96}, "ground_state": {"method": "r²SCAN+rVV10", "program": "dft", "energy_above_hull_meV_per_atom": 10, "magnetic_order": "antiferromagnetic"}, "notes_on_the_results": {"notes": ["In the calculated order, spins are parallel out to 4.87 Å, and opposed in half of the Np–Np pairs at 6.83 Å and in half at 8.39 Å. The real crystal's pattern can be another.", "It isn't an altermagnet, since a translation takes one spin's atoms to the other's, which makes the two spins' bands the same at every k-point. None of the orders that were searched is one.", "The remaining notes are on the crystal's structure and ground state.", "In its magnetic order, a distortion strains the crystal by up to 2.3% and shifts atoms by up to 0.07 Å, which is averaged out in the structure that is given."]}}